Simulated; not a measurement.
{"formula": "MnAsO4·H2O", "space_group": "C2/c", "property": "refractive index and optical absorption", "method": {"name": "r²SCAN+U by independent particles, moved to HSE06's gap, without excitons, local fields, phonons or spin–orbit coupling", "program": "dft", "known_error": "We have no test on magnets, and in our tests on 54 other crystals with direct gaps over 1.2 eV, it missed the refractive index measured below the gap by 3% on average."}, "notes": ["In a magnet one shift for all transitions is crude, and those within an ion's own shell, which colour many such crystals, are missing.", "The onsets share the error of HSE06's gap. In our tests on 44 magnetic insulators of 3d metals, HSE06 missed the measured gap, mostly an edge of absorption, by 0.7 eV on average, and was usually too wide.", "The remaining notes are on the crystal's structure and ground state.", "In our tests on oxides, the gap in r²SCAN with a U missed measured ones by 0.5 eV on average, and was about as often too wide as too narrow.", "r²SCAN+U can choose the wrong magnetic order, or give one to a crystal that really has none."], "values": {"refractive_index_at_long_wavelengths": 1.8, "electronic_permittivity": 3.24, "refractive_index_at_589_nm": 1.84, "refractive_index_at_589_nm_by_polarisation": {"at 50° from c": 1.74, "along b": 1.85, "at 28° from a": 1.92}, "birefringence_at_long_wavelengths": 0.17, "birefringence_at_589_nm": 0.188, "abbe_number": 28, "onset_of_direct_absorption_at_1_per_μm_eV": 3.95, "onset_above_band_gap_eV": 0.14, "onset_of_direct_absorption_at_10_per_μm_eV": 4.85, "direct_absorption_at_589_nm_per_μm": 0, "efficiency_of_an_ideal_solar_cell_0.5_μm_thick_by_direct_absorption_percent": 0.1}, "structure": {"cell": {"a": 6.995, "b": 7.906, "c": 7.485, "beta": 111.78}, "sites": [["Mn", "4c", 0.25, 0.25, 0], ["H", "8f", 0.0827, 0.0324, 0.7004], ["As", "4e", 0, 0.4303, 0.25], ["O", "4e", 0, 0.8932, 0.25], ["O", "8f", 0.0278, 0.3089, 0.077], ["O", "8f", 0.2154, 0.4505, 0.8462]], "relaxed_in": "r²SCAN+U (U = 1.7 eV on Mn)", "starting_structure": "a calculated one from the Materials Project"}, "ground_state": {"method": "r²SCAN+U", "program": "dft", "energy_above_hull_meV_per_atom": 0, "magnetic_order": "antiferromagnetic"}, "notes_on_the_results": {"notes": ["Every transition is moved up by 1.57 eV, which makes the least direct gap 3.87 eV, as in HSE06. The band gap in HSE06 is 3.81 eV, and without phonons nothing is absorbed between the two.", "The transition across r²SCAN+U's least direct gap is forbidden or nearly so: its Kane energy 2|p|²/m is under 0.01 eV. No transition at that point up to 3.0 eV higher has a mean Kane energy of 1 eV.", "The polarisations' onsets lie close together: their spread, from where one reaches 1 per μm to where all do, is 0.05 eV.", "Up to 11 eV, the mean ε₂, smoothed, has peaks of 3.6 at 5.1 eV, 2.3 at 6.8 eV, 2.9 at 8.0 eV and 2.1 at 9.4 eV."]}, "run_times": {"this_property": ["HSE06 single point with band energies (36 atoms, 3×3×3 k-mesh, bands at 8 k-points, spin-polarised): 2.0 min on 16 vCPUs (AMD EPYC).", "r²SCAN+U single point with independent-particle optics, 2 runs (36 atoms, 120 k-points, spin-polarised): 42 s (1 k-point for the optics, 68 empty bands) and 25 min (111 empty bands) on 16 vCPUs (AMD EPYC).", "Together these used 7.5 vCPU-hours."]}}